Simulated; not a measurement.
{"formula": "CuBr", "space_group": "F-43m", "property": "the elastic constants, and the bulk, shear and Young's moduli", "method": {"name": "small strains, starting from the crystal as relaxed in revPBE", "program": "our DFT code", "run_in": "revPBE", "as_run": ["Our DFT code strained the relaxed crystal, in revPBE."], "in_general": "The cell is strained slightly along each independent direction, its atoms are relaxed, and the elastic constants are read from the stresses, in the ground state's own method and magnetic order. The moduli are Hill's means for a dense polycrystal at 0 K. They say how a perfect crystal gives at first, and nothing of when it yields or breaks. Our DFT code, VASP or ABINIT gives the forces and stresses, and our own scripts fit the constants to them. Outside our DFT code they also relax the atoms, and they correct VASP's stress for its cutoff."}, "notes": ["Our DFT code strained the relaxed crystal, in revPBE."], "structure": {"cell": {"a": 5.807}, "sites": [["Cu", "4a", 0, 0, 0], ["Br", "4c", 0.25, 0.25, 0.25]], "relaxed_in": "revPBE", "starting_structure": "a measured one from the Crystallography Open Database"}, "values": {"bulk_modulus_in_GPa": 36, "shear_modulus_in_GPa": 12, "Young's_modulus_in_GPa": 32}, "notes_on_the_results": {"notes": ["Elastic constants in GPa (atoms relaxed under strains of about 1%): C₁₁ = 44.9, C₁₂ = 31.5, C₄₄ = 17.7.", "A polycrystal, by Hill's mean: bulk modulus 35.9 GPa, shear modulus 12.0 GPa, Young's modulus 32.4 GPa, Poisson's ratio 0.35."]}, "run_times": {"this_calculation": ["Our DFT code, revPBE relaxation in a fixed cell for the elastic constants, 2 runs (2 atoms, 20×20×20 k-mesh, 3 steps): 13 to 16 s each on 16 vCPUs (Intel Xeon)."]}}